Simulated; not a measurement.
{"formula": "C6H10Ba2O12S2", "space_group": "P2_1/m", "property": "relaxed structure and formation energy", "method": {"name": "r²SCAN+rVV10", "program": "dft", "known_error": "On molecular and organic crystals with hydrogen in our tests, none with a Hubbard U, it put 14 formation energies 0.1 eV per atom below their measured enthalpies, and made volumes 5% too small, on average. Its competing phases and elements may have used any of our builds. Put on one zero, their energies agreed within 0.13 meV per atom in nine of ten, but about one magnetic run in fifty ended in another state."}, "notes": ["The hull is built from a list of measured and predicted phases of these elements, in the same method. Most of those were relaxed by a learned potential and then loosely by DFT, which in a few left the potential's cell as it was.", "The formation energy leaves out zero-point energy, which matters with so much hydrogen.", "An organic compound can lie far above the hull and still keep, since its bonds change only over high barriers.", "The groups are judged by their atoms' distances, and leave out bonds to metals.", "A label such as H1 counts that element's sites, in the structure's order.", "The formation energy is relative to bcc Ba, H₂ molecules, graphite, O₂ molecules and orthorhombic S₈.", "Our list of phases has no other structure of this formula, so none was compared.", "The gap in r²SCAN+rVV10 is typically 20 to 30% too narrow, by our tests."], "caution": "Some of these results are doubtful; see the notes after them.", "structure": {"cell": {"a": 5.591, "b": 16.729, "c": 7.71, "beta": 93.78}, "sites": [["Ba", "4f", 0.1677, 0.0304, 0.2837], ["H", "2e", 0.4884, 0.25, 0.8556], ["H", "2e", 0.7731, 0.25, 0.4448], ["H", "4f", 0.1698, 0.6414, 0.9647], ["H", "4f", 0.2585, 0.6647, 0.789], ["H", "4f", 0.3486, 0.627, 0.5561], ["H", "4f", 0.4246, 0.1804, 0.4517], ["C", "2e", 0.3291, 0.25, 0.7675], ["C", "2e", 0.9245, 0.25, 0.5389], ["C", "4f", 0.0161, 0.176, 0.5965], ["C", "4f", 0.2277, 0.1776, 0.7118], ["O", "4f", 0.1136, 0.6515, 0.8454], ["O", "4f", 0.0843, 0.6087, 0.4563], ["O", "4f", 0.1702, 0.0607, 0.9249], ["O", "4f", 0.3404, 0.0278, 0.6551], ["O", "4f", 0.4192, 0.6007, 0.1258], ["O", "4f", 0.4964, 0.6453, 0.6261], ["S", "4f", 0.3388, 0.0871, 0.7975]], "relaxed_in": "r²SCAN+rVV10", "before_relaxation": {"source": "a measured one from the Crystallography Open Database", "space_group": "P2_1/m", "cell": {"a": 5.877, "b": 16.476, "c": 7.501, "beta": 94.47}, "sites": [["Ba", "4f", 0.1804, 0.0328, 0.287], ["H", "2e", 0.4567, 0.25, 0.8475], ["H", "2e", 0.7919, 0.25, 0.4738], ["H", "4f", 0.097, 0.665, 0.9762], ["H", "4f", 0.168, 0.684, 0.808], ["H", "4f", 0.403, 0.643, 0.59], ["H", "4f", 0.421, 0.187, 0.321], ["C", "2e", 0.3234, 0.25, 0.7721], ["C", "2e", 0.9253, 0.25, 0.5492], ["C", "4f", 0.0193, 0.1751, 0.6023], ["C", "4f", 0.2261, 0.1768, 0.7171], ["O", "4f", 0.0697, 0.6651, 0.8678], ["O", "4f", 0.0742, 0.6062, 0.4565], ["O", "4f", 0.1695, 0.0506, 0.9117], ["O", "4f", 0.3665, 0.0311, 0.6467], ["O", "4f", 0.4427, 0.6006, 0.1017], ["O", "4f", 0.4834, 0.6514, 0.6822], ["S", "4f", 0.3388, 0.0851, 0.7991]]}}, "values": {"formation_energy_eV_per_atom": -1.217, "energy_above_hull_meV_per_atom": 148, "cohesive_energy_eV_per_atom": 4.79, "band_gap_eV": 3.93, "gap_is_direct": false, "least_direct_gap_eV": 3.97, "density_g_per_cm3": 2.83, "volume_Å3_per_atom": 11.24, "magnetic_order": "none", "covalent_groups_of_non_metals_per_formula_unit": {"C6H2O8S2": 1, "H2O": 4}, "dimensions_of_bonding": 3, "is_polar": false, "nearest_neighbours_Å": {"H–O": 0.97, "H–C": 1.08, "C–O": 1.31, "C–C": 1.39, "O–S": 1.46, "Ba–O": 2.71}, "neighbours": {"Ba": "10 O at 2.71 to 3.07 Å", "H1 and H2": "1 C at 1.08 Å", "H3 and H4": "1 O at 0.97 Å, facing 1 O at 1.92 to 1.93 Å (O–H···O 148 to 153°)", "H5": "1 O at 1.01 Å, facing 1 O at 1.65 Å (O–H···O 171°)", "H6": "1 O at 0.97 Å, facing 1 O at 3.02 Å (O–H···O 113°, beyond van der Waals contact)", "C1 and C2": "1 H at 1.08 Å and 2 C at 1.39 to 1.40 Å (C–C–C 121 to 124°)", "C3": "1 O at 1.31 Å and 2 C at 1.40 and 1.43 Å", "C4": "2 C at 1.39 and 1.43 Å (121° apart) and 1 S at 1.75 Å", "O1 and O6": "2 H at 0.97 to 1.01 Å (104° apart) and 1 Ba at 2.71 to 2.74 Å", "O2": "1 C at 1.31 Å and 2 Ba at 2.74 and 2.84 Å", "O3": "1 S at 1.47 Å and 2 Ba at 2.81 and 2.84 Å", "O4": "1 S at 1.48 Å and 3 Ba (1 at 2.93, 1 at 2.96 and 1 at 3.07 Å)", "O5": "1 S at 1.46 Å and 1 Ba at 2.91 Å", "S": "3 O (1 at 1.46, 1 at 1.47 and 1 at 1.48 Å) and 1 C at 1.75 Å"}, "lowest_mixture_of_other_formulas": [{"formula": "H2O", "space_group": "R-3", "share_of_atoms": 0.469, "formation_energy_eV_per_atom": -1.067, "structure_is_from": "the Materials Project"}, {"formula": "BaSO4", "space_group": "Pnma", "share_of_atoms": 0.281, "formation_energy_eV_per_atom": -2.515, "structure_is_from": "the Materials Project"}, {"formula": "C", "share_of_atoms": 0.177}, {"formula": "BaCO3", "space_group": "Pnma", "share_of_atoms": 0.052, "formation_energy_eV_per_atom": -2.494, "structure_is_from": "the Materials Project"}, {"formula": "BaS3", "space_group": "P-42_1m", "share_of_atoms": 0.021, "formation_energy_eV_per_atom": -1.321, "structure_is_from": "the Materials Project"}], "energy_above_that_mixture_meV_per_atom": 148}, "measured": ["The calculation began from the structure of COD 7208760 (doi:10.1039/c2ce25784j).", "Measured: volume 11.31 Å³/atom (295 K, diffraction)."], "notes_on_the_results": {"notes": ["DFT reaches this structure both by itself and after a learned potential has taken the relaxation's first steps. No distortion of lower symmetry was looked for, except any that an order of spins or orbitals brings, so the crystal may be unstable against one.", "The crystal's relaxation moved far from the starting structure.", "Through its 10 O, Ba shares a face with 1 Ba, edges with 2 Ba and 2 S, and corners with 2 Ba and 2 S. Through its 3 O, S shares edges with 2 Ba, and corners with 2 Ba. That count leaves out C.", "No moments survive from a start with parallel spins.", "The band gap is indirect, from the zone-boundary point k = (0, 0, 0.5) to the zone-boundary point k = (0.5, 0, −0.5). The least direct gap lies at the zone-boundary point k = (0.5, 0, −0.5). Here k is in the reciprocal axes of the conventional cell."]}, "run_times": {"relaxation_and_ground_state": ["The learned potential PET-MAD, first guess at the structure, which DFT may not use (64 atoms): 35 s on 4 vCPUs (AMD EPYC).", "r²SCAN+rVV10 single point, 3 runs (64 atoms): from 17 s (12 k-points, spin-polarised) to 25 s (56 k-points) on 16 vCPUs, summing to 59 s.", "r²SCAN+rVV10 relaxation, 2 runs (64 atoms): 23 s (12 k-points, 9 steps) and 29 s (10 k-points, 13 steps) on 16 vCPUs (AMD EPYC).", "r²SCAN+rVV10 single point with band energies, 3 runs (64 atoms, 12 k-points): from 16 s (bands at 10 k-points) to 26 s (bands at 32 k-points) on 16 vCPUs (AMD EPYC), summing to 65 s.", "Together these used 49 vCPU-minutes."]}}